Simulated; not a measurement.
{"formula": "Y4Ni3Ru", "space_group": "P4/mmm", "property": "electric field gradients and quadrupole couplings", "method": {"name": "r²SCAN", "program": "dft", "known_error": "In our tests on 74 crystals, 83 quadrupole couplings of various elements lay typically 10% from the measured ones, and within 25% four times in five, though small ones can be far off."}, "caution": "Some of these results are doubtful; see the notes after them.", "values": {"sites": null}, "structure": {"cell": {"a": 3.372, "c": 13.54}, "sites": [["Y", "2g", 0, 0, 0.1244], ["Y", "2g", 0, 0, 0.3757], ["Ni", "1c", 0.5, 0.5, 0], ["Ni", "2h", 0.5, 0.5, 0.2477], ["Ru", "1d", 0.5, 0.5, 0.5]], "relaxed_in": "r²SCAN", "starting_structure": "a calculated one from the Alexandria database"}, "ground_state": {"method": "r²SCAN", "program": "dft", "energy_above_hull_meV_per_atom": 31, "magnetic_order": "none"}, "notes_on_the_results": {"notes": ["The gradients are for atoms at rest. Vzz is the tensor's principal value of largest size, in 10²¹ V/m², and η its asymmetry. C_Q is the size of eQVzz/h, for ⁶¹Ni, which has spin 3/2 and Q = +162 mb (Stone, IAEA, INDC(NDS)-0833, 2021). A site's number counts its element's sites in the structure's order. None is given as a value, since a gradient at Ni didn't settle.", "The gradient at Ni1 didn't settle, since its Vzz of about +0.12 changes by 0.04 on a coarser mesh of k-points.", "At Ni2, Vzz = −0.75 along c and η = 0, so ⁶¹Ni has C_Q = 2.94 MHz and its NQR line at 1.47 MHz. A coarser mesh of k-points changes it by 16%.", "By Löwdin's projections, Ni2's d orbitals hold 8.91 electrons, and dxy + dx²−y² − (dxz + dyz)/2 − dz² is 0.00, with z along the axis of Vzz. These counts move charge from anions to cations, so they compare only between sites with like neighbours, and to about 0.03 electron. A positive imbalance makes Vzz more positive, but uneven p orbitals, which aren't counted, often outweigh it.", "Vzz at other sites: Y1 +0.18, Y2 +0.32, Ru +3.82.", "At another element's site that isn't called unsure, a coarser mesh of k-points may change the gradient by up to a quarter, or by 0.04 × 10²¹ V/m² where it is small."]}, "run_times": {"this_property": ["r²SCAN single point with electric field gradients (8 atoms, 2,592 k-points): 19 s on 16 vCPUs (AMD EPYC).", "r²SCAN single point with electric field gradients (8 atoms, 1,176 k-points): 31 s on 4 vCPUs (AMD EPYC).", "r²SCAN single point (8 atoms, 576 k-points): 24 s on 4 vCPUs (AMD EPYC).", "Together these used 8.7 vCPU-minutes."]}}